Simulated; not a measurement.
{"formula": "TlS", "space_group": "I4/mcm", "property": "relaxed structure and ground state", "method": {"name": "LAK", "program": "VASP 6.6.1", "in_general": "The crystal is relaxed with density functional theory in VASP, a plane-wave PAW code, using LAK, a meta-GGA functional, with spin. DFT starts from a learned potential's guess (PET-MAD or PET-OMat) where that lies near the starting structure, and from the starting structure too where the guess goes far. A few collinear magnetic orders are tried wherever a moment survives, and the relaxation keeps the starting symmetry unless such an order lowers it. All this is at 0 K, for perfectly ordered crystals, without zero-point energy, spin–orbit coupling, a Hubbard U or long-range dispersion forces. VASP gives the energies, forces and stresses, and our own optimiser moves the atoms and the cell, with the stress corrected for the finite cutoff.", "caveats": ["Spin–orbit coupling, which is left out, may narrow this gap. In our tests on 202 insulators with thallium, pooled over methods from PBE and r²SCAN to hybrids and G₀W₀, it took 0.15 eV off the gap in the median, and up to 1.0."]}, "structure": {"cell": {"a": 8.089, "c": 7.041}, "sites": [["Tl", "4a", 0, 0, 0.25], ["Tl", "4b", 0, 0.5, 0.25], ["S", "8h", 0.1677, 0.6677, 0]], "relaxed_in": "LAK", "starting_structure": "a measured one from the Crystallography Open Database", "before_relaxation": {"space_group": "I4/mcm", "cell": {"a": 7.786, "c": 6.8}, "sites": [["Tl", "4a", 0, 0, 0.25], ["Tl", "4b", 0, 0.5, 0.25], ["S", "8h", 0.179, 0.679, 0]]}}, "values": {"volume_Å3_per_atom": 28.8, "density_g_per_cm3": 6.82, "formation_energy_eV_per_atom": -0.325, "band_gap_eV": 1.25, "least_direct_gap_eV": 1.72, "magnetic_order": "none"}, "measured": ["Measured at an unlisted temperature: a = 7.786 Å and c = 6.800 Å (Hahn and Klingler, Zeitschrift für anorganische und allgemeine Chemie 260, 110, 1949; COD 1538054). The relaxed volume is 11.8% larger. In the measured cell, the relaxed fractional coordinates put every atom within 0.13 Å of its measured place."], "notes_on_the_results": {"notes": ["Relaxed TlS: space group I4/mcm, 8 atoms in the primitive cell, 28.80 Å³ per atom, 6.82 g/cm³", "Neighbours: Tl1 has 8 S at 3.49 Å and 2 Tl at 3.52 Å [TlS₈ square antiprism]. Tl2 has 4 S at 2.60 Å [TlS₄ tetrahedron, angles 95 to 117°]. S has 6 Tl (2 at 2.60 and 4 at 3.49 Å, the nearest two 85° apart).", "Formation energy: −0.325 eV per atom, from hcp Tl (space group P6_3/mmc) and orthorhombic S₈ (space group Fddd).", "Magnetism: no moments survive from a start with parallel spins.", "Band gap (LAK): 1.25 eV, indirect, from the zone-boundary point k = (1, 0, 0) to a point near k = (0.5, 0.5, 0.26). The least direct gap is 1.72 eV, at a point near k = (1, 0, 0.1). Spin–orbit coupling, which is left out, may narrow this gap. In our tests on 202 insulators with thallium, pooled over methods from PBE and r²SCAN to hybrids and G₀W₀, it took 0.15 eV off the gap in the median, and up to 1.0. Here k is in the reciprocal axes of the conventional cell."]}, "run_times": {"this_calculation": ["VASP, LAK single point (8 atoms, 3×3×3 k-mesh, spin-polarised, light settings): 1.8 min on 4 vCPUs (Intel Xeon).", "The learned potential PET-OMat, finite-difference Hessian to precondition DFT's relaxation, 2 runs (8 atoms): 12 s each on 4 vCPUs.", "VASP, LAK relaxation (8 atoms, 3×3×3 k-mesh, 4 steps): 3.6 min on 4 vCPUs (Intel Xeon).", "VASP, LAK relaxation (8 atoms, 5×5×5 k-mesh, 3 steps): 69 s on 16 vCPUs (AMD EPYC).", "VASP, LAK single point with band energies (8 atoms, 45 k-points, bands at 55 k-points): 6.2 min on 4 vCPUs (Intel Xeon).", "Together these used 67 vCPU-minutes."]}}